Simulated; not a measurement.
{"formula": "ZrS", "space_group": "P4/nmm", "property": "surface energy and work function", "of": {"face": "(1 1 0)", "termination": "ZrS, with ZrS at 2.55 Å beneath it as cut"}, "method": {"name": "r²SCAN on a slab", "program": "dft", "known_error": "In our r²SCAN tests, work functions were 0.2 eV too low on average and up to 0.7 (37 faces of 16 crystals), and five elements' mean surface energies within 21% of measurement; compounds' are untested."}, "notes": ["The surface stress is rough: in our test on one face of a metal, it went from 0.8 to 1.9 N/m with the mesh and the thickness.", "The cut breaks 21.2 Zr–Zr (3.28 to 3.60 Å) and 14.1 Zr–S (2.62 Å) bonds per nm², for the two new faces together.", "The slab is bare and stoichiometric. A learned potential (PET-OMat) chose its cut and starting positions, from which r²SCAN relaxed it. A reconstruction may have been missed, and no other thickness was tried."], "structure": {"origin_choice": 2, "cell": {"a": 3.602, "c": 5.552}, "sites": [["Zr", "2c", 0.25, 0.25, 0.1861], ["S", "2c", 0.25, 0.25, 0.7036]], "relaxed_in": "r²SCAN", "starting_structure": "a calculated one from the Materials Project", "slab": {"atoms": 24, "thickness_A": 15.3, "surface_cell": {"a": 5.09, "b": 5.55, "gamma": 90.0}}}, "values": {"surface_energy_J_per_m2": 0.71, "work_function_eV": 2.92, "tensile_surface_stress_averaged_over_directions_N_per_m": 2.9, "outer_atoms_move_out_from_slab_middle_A": {"Zr": -0.22, "S": 0.23}}, "ground_state": {"method": "r²SCAN", "program": "dft", "energy_above_hull_meV_per_atom": 197, "magnetic_order": "none"}, "notes_on_the_results": {"notes": ["The remaining notes are on the crystal's structure and ground state.", "The crystal lies 197 meV per atom above another structure of this formula, one built by analogy with a form of HfS, in space group P-6m2."]}, "run_times": {"this_property": ["The learned potential PET-OMat, first guess at the structure, which DFT may not use (4 atoms): 7 s on 4 vCPUs (Intel Xeon).", "The learned potential PET-OMat, screening and relaxations of candidate slabs, 3 runs (at most 112 atoms): from 25 s (1 face) to 54 s (12 faces) on 16 vCPUs, summing to 1.9 min.", "r²SCAN relaxation in a fixed cell, 3 runs (cell with vacuum): from 8 s (12 atoms, 100 k-points, 5 steps) to 22 s (24 atoms, 56 k-points, 6 steps) on 16 vCPUs, summing to 51 s.", "r²SCAN single point, 4 runs: from 11 s (4 atoms, 2,700 k-points) to 49 s (4 atoms, 3,388 k-points) on 4 vCPUs (AMD EPYC), summing to 1.7 min.", "r²SCAN single point, 2 runs (cell with vacuum): 21 s (24 atoms, 110 k-points) and 28 s (28 atoms, 121 k-points) on 16 vCPUs (AMD EPYC).", "Together these used 64 vCPU-minutes.", "These runs were for 3 cuts of its faces together."]}}